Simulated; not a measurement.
{"formula": "C14H8N2O8", "space_group": "P-1", "property": "relaxed structure and formation energy", "method": {"name": "r²SCAN+rVV10", "program": "dft", "known_error": "On molecular and organic crystals with hydrogen in our tests, none with a Hubbard U, it put 14 formation energies 0.1 eV per atom below their measured enthalpies, and made volumes 5% too small, on average. Its competing phases and elements may have used any of our builds. Put on one zero, their energies agreed within 0.13 meV per atom in nine of ten, but about one magnetic run in fifty ended in another state."}, "notes": ["The hull is built from a list of measured and predicted phases of these elements, in the same method. Most of those were relaxed by a learned potential and then loosely by DFT, which in a few left the potential's cell as it was.", "The formation energy leaves out zero-point energy, which matters with so much hydrogen.", "The cohesive energy is relative to free atoms, and not to free molecules.", "An organic compound can lie far above the hull and still keep, since its bonds change only over high barriers.", "The groups are judged by their atoms' distances, and leave out bonds to metals.", "A label such as C1 counts that element's sites, in the structure's order.", "The formation energy is relative to graphite, H₂ molecules, O₂ molecules and N₂ molecules.", "Our list of phases has no other structure of this formula, so none was compared.", "In a crystal of molecules, the gap in r²SCAN+rVV10 was typically 35 to 45% narrower than by G₀W₀ in our tests."], "values": {"formation_energy_eV_per_atom": -0.507, "energy_above_hull_meV_per_atom": 184, "cohesive_energy_eV_per_atom": 5.48, "band_gap_eV": 2.57, "gap_is_direct": false, "least_direct_gap_eV": 2.61, "density_g_per_cm3": 1.78, "volume_Å3_per_atom": 9.68, "magnetic_order": "none", "covalent_groups_of_non_metals_per_formula_unit": {"C14H8N2O8": 1}, "dimensions_of_bonding": 0, "is_polar": false, "nearest_neighbours_Å": {"H–O": 1.01, "C–H": 1.09, "C–O": 1.21, "C–C": 1.39, "C–N": 1.39}, "neighbours": {"C1 and C4": "3 C at 1.39 to 1.49 Å", "C2 and C6": "1 O at 1.21 Å, 1 N at 1.39 to 1.40 Å and 1 C at 1.49 Å", "C3": "1 H at 1.09 Å and 2 C at 1.39 Å (C–C–C 114°)", "C5": "2 O at 1.22 and 1.31 Å (126° apart) and 1 C at 1.52 Å", "C7": "2 H at 1.09 Å (109° apart), 1 N at 1.44 Å and 1 C at 1.52 Å (N–C–C 111°)", "H1": "1 O at 1.01 Å, facing 1 O at 1.62 Å (O–H···O 168°)", "H2, H3 and H4": "1 C at 1.09 Å", "O1, O2 and O4": "1 C at 1.21 to 1.22 Å", "O3": "1 H at 1.01 Å and 1 C at 1.31 Å", "N": "3 C (1 at 1.39, 1 at 1.40 and 1 at 1.44 Å)"}, "lowest_mixture_of_other_formulas": [{"formula": "NH4HCO3", "space_group": "Pccn", "share_of_atoms": 0.469, "formation_energy_eV_per_atom": -0.965, "structure_is_from": "the Materials Project"}, {"formula": "C", "share_of_atoms": 0.328}, {"formula": "CO2", "space_group": "Pa-3", "share_of_atoms": 0.141, "formation_energy_eV_per_atom": -1.384, "structure_is_from": "the Materials Project"}, {"formula": "C3H3O3N3", "space_group": "C2/c", "share_of_atoms": 0.062, "formation_energy_eV_per_atom": -0.711, "structure_is_from": "the Materials Project"}], "energy_above_that_mixture_meV_per_atom": 184}, "measured": ["Measured at an unlisted temperature: a = 5.109 Å, b = 5.310 Å, c = 12.347 Å, α = 90.59°, β = 98.02° and γ = 95.21° (Barooah et al., CrystEngComm, 2006; COD 7203483). The relaxed volume is 6.2% smaller. In the measured cell, the relaxed fractional coordinates put every atom but H within 0.19 Å of its measured place, and every H within 0.38 Å. A measured place of H is often rough, above all where it was found with X-rays, which hardly see H and put it too near the atom that it is bonded to.", "Measured: volume 10.32 Å³/atom (296 K, diffraction)."], "structure": {"cell": {"a": 5.089, "b": 5.082, "c": 12.203, "alpha": 90.08, "beta": 98.58, "gamma": 96.98}, "sites": [["C", "2i", 0.0185, 0.1015, 0.3982], ["C", "2i", 0.0792, 0.1665, 0.2853], ["C", "2i", 0.1523, 0.7882, 0.5414], ["C", "2i", 0.1649, 0.8974, 0.4378], ["C", "2i", 0.1913, 0.7929, 0.0816], ["C", "2i", 0.3231, 0.8287, 0.3511], ["C", "2i", 0.3698, 0.9912, 0.1612], ["H", "2i", 0.2112, 0.5232, 0.9734], ["H", "2i", 0.2676, 0.6309, 0.5727], ["H", "2i", 0.375, 0.1868, 0.1241], ["H", "2i", 0.4279, 0.0636, 0.8248], ["O", "2i", 0.0125, 0.6751, 0.7787], ["O", "2i", 0.0515, 0.2453, 0.9207], ["O", "2i", 0.3271, 0.6717, 0.0188], ["O", "2i", 0.4724, 0.6599, 0.3519], ["N", "2i", 0.2684, 1.0024, 0.2649]], "relaxed_in": "r²SCAN+rVV10", "before_relaxation": {"source": "a measured one from the Crystallography Open Database", "space_group": "P-1", "cell": {"a": 5.109, "b": 5.31, "c": 12.347, "alpha": 90.59, "beta": 98.02, "gamma": 95.21}, "sites": [["C", "2i", 0.021, 0.0903, 0.3992], ["C", "2i", 0.0838, 0.1442, 0.2872], ["C", "2i", 0.148, 0.7943, 0.5419], ["C", "2i", 0.1636, 0.8919, 0.4394], ["C", "2i", 0.1956, 0.779, 0.0858], ["C", "2i", 0.3224, 0.816, 0.354], ["C", "2i", 0.3728, 0.9568, 0.165], ["H", "2i", 0.213, 0.543, 0.975], ["H", "2i", 0.2433, 0.6619, 0.5691], ["H", "2i", 0.3904, 0.1225, 0.133], ["H", "2i", 0.452, 0.1032, 0.8216], ["O", "2i", 0.0046, 0.7047, 0.7763], ["O", "2i", 0.0421, 0.2639, 0.9102], ["O", "2i", 0.3205, 0.6834, 0.0139], ["O", "2i", 0.4701, 0.6513, 0.3563], ["N", "2i", 0.2698, 0.9781, 0.2679]]}}, "notes_on_the_results": {"notes": ["DFT reaches this structure both by itself and after a learned potential has taken the relaxation's first steps. No distortion of lower symmetry was looked for, except any that an order of spins or orbitals brings, so the crystal may be unstable against one.", "Its volume ends 6% smaller than in the measured structure from which it began. The calculation leaves out thermal and zero-point expansion.", "The strongest bonds, judged by their lengths, form separate C₁₄H₈O₈N₂ groups, and the shortest contact between those is H–O at 1.62 Å. Between atoms other than H it is O–O at 2.62 Å.", "No moments survive from a start with parallel spins.", "The band gap is indirect, from the zone-boundary point k = (0.5, 0, −0.5) to the zone-boundary point k = (−0.5, 0.5, 0.5). The least direct gap lies at the zone-boundary point k = (0.5, −0.5, 0). Here k is in the reciprocal axes of the conventional cell."]}, "run_times": {"relaxation_and_ground_state": ["The learned potential PET-MAD, first guess at the structure, which DFT may not use (32 atoms): 21 s on 4 vCPUs (AMD EPYC).", "r²SCAN+rVV10 single point, 2 runs (32 atoms, 32 k-points, spin-polarised): 11 to 16 s each on 16 vCPUs (Intel Xeon).", "r²SCAN+rVV10 relaxation, 5 runs (32 atoms): from 7 s (24 k-points, 10 steps) to 22 s (144 k-points, 2 steps) on 16 vCPUs, summing to 64 s.", "r²SCAN+rVV10 single point with band energies, 2 runs (32 atoms, 32 k-points): 8 s (bands at 130 k-points) and 8 s (bands at 36 k-points) on 16 vCPUs.", "Together these used 30 vCPU-minutes."]}}